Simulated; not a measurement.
{"formula": "Mg2HgTe3", "space_group": "Cc", "property": "point defect", "of": {"defect": "interstitial Mg"}, "method": {"name": "HSE06 supercell at one k-point, with the atoms held where r²SCAN+rVV10 left them after a search in PBEsol, and corrected for its size", "program": "VASP 6.6.1, with our DFT code for the band gap and the permittivities, and pydefect 0.10.1 for the correction", "known_error": "This sort of defect wasn't checked systematically, but donors' levels deeper than 0.1 eV were 0.3 eV from measured ones on average, and anion vacancies' 0.5 eV."}, "notes": ["Charges from +2 to 0 were calculated, in a supercell of 48 atoms whose images lie 12.1 Å apart. There, at one mean-value k-point, away from Γ, VASP relaxed seven defect structures with PBEsol, and then, with r²SCAN+rVV10, the best at each charge that the defect held. A relaxation stops, often at its first step in the second functional, once it is predicted to gain under 4 meV more in the first or 8 meV in the second, and that gain is counted. One that runs out of steps may have up to 50 meV left. The size correction (after Kumagai and Oba) uses a static permittivity of 10.3 to 11.1 by axis.", "Only its likeliest places were calculated, so a lower one may have been missed. Only the nearest neighbours are listed, so longer bonds may be left out.", "The remaining notes are on the crystal's structure and ground state.", "The gap in r²SCAN+rVV10 is typically 20 to 30% too narrow, by our tests.", "With spin–orbit coupling a gap in r²SCAN+rVV10 is usually too narrow, so it needn't be nearer the real one than the gap without."], "caution": "Some of these results are doubtful; see the notes after them.", "values": {"host_band_gap_eV": 2.08, "stable_charges": null, "transition_levels": [{"charges": "+2/0", "above_valence_band_eV": null, "below_conduction_band_eV": null}]}, "structure": {"cell": {"a": 7.917, "b": 13.709, "c": 7.936, "beta": 109.59}, "sites": [["Mg", "4a", 0, 0.0827, 0], ["Mg", "4a", 0.0044, 0.2496, 0.5006], ["Hg", "4a", 0.0025, 0.4159, 0.9991], ["Te", "4a", 0.3739, 0.0854, 0.1207], ["Te", "4a", 0.3771, 0.253, 0.6286], ["Te", "4a", 0.3832, 0.4161, 0.128]], "relaxed_in": "r²SCAN+rVV10", "starting_structure": "a calculated one from the Alexandria database"}, "ground_state": {"method": "r²SCAN+rVV10", "program": "our DFT code", "energy_above_hull_meV_per_atom": 12, "magnetic_order": "none"}, "notes_on_the_results": {"notes": ["VASP then ran HSE06 on four of the defect's structures and on the perfect cell, with the atoms held. Those are the states that were stable in r²SCAN or might become so, and the hybrid hasn't tested any other charge. The valence-band top is the perfect cell's highest level, moved by r²SCAN's step from its k-point to the true top, and the gap of 2.1 eV is HSE06's by our DFT code. These values leave out spin–orbit coupling, which narrows the ground state's gap by 0.24 eV.", "As the Fermi level rises through the gap, the defect's charge seems to go from +2 to 0. (+2/0) isn't settled: at a charge of +1, the study in r²SCAN, with self-interaction taken out, traps its electron, and the hybrid binds it less than that study does, and by under 0.6 eV if at all, on a structure from that study. Whatever that state's energy, the charges +2 and 0 cross 1.64 eV above the valence-band top and 0.43 eV below the conduction-band bottom. The charge of 0 may not be stable at all, since the state at a charge of +1 may lie lower. No negative state was found to be stable in the gap.", "Counting from the valence-band top, the study from r²SCAN+rVV10's energies, in the same gap, has (+2/0) at 1.51 eV.", "At a charge of +2, it has 4 Te at 2.78 to 2.82 Å, 2 Hg at 3.32 to 3.38 Å and 3 Mg at 3.37 Å. At a charge of 0, it has 1 Hg at 2.72 Å, 4 Te at 2.79 to 3.03 Å and 2 Mg at 3.31 to 3.35 Å, and one Hg atom has moved 2.1 Å off its site.", "No run was made at a negative charge, since the search stops where PBEsol shows no level of the defect's own for more electrons, so such a state isn't ruled out.", "These further numbers aren't settled. A state at a charge of +1 isn't counted, since a carrier is bound less than in r²SCAN with its self-interaction taken out. If it is counted, then by HSE06's own states, at +2, +1 and 0, the metastable (+2/+1) lies 0.13 eV below the conduction-band bottom."]}, "run_times": {"this_property": ["Our DFT code, r²SCAN single point, 2 runs (12 atoms): 13 s (3×3×3 k-mesh) and 30 s (96 k-points) on 4 vCPUs (AMD EPYC).", "Our DFT code, r²SCAN single point with band energies (12 atoms, 3×3×3 k-mesh, bands at 80 k-points): 18 s on 16 vCPUs (AMD EPYC).", "Our DFT code, r²SCAN single point with band energies, 4 runs (12 atoms): from 15 s (3×3×3 k-mesh, bands at 8 k-points) to 34 s (60 k-points, bands at 4 k-points) on 4 vCPUs (AMD EPYC), summing to 85 s.", "Our DFT code, HSE06 single point with band energies (12 atoms, 3×3×3 k-mesh, bands at 3 k-points): 2.5 min on 16 vCPUs (AMD EPYC).", "Our DFT code, r²SCAN DFPT Γ-point phonons, permittivity and Born charges with their ground state (12 atoms, 36 k-points, 6×6×6 k-mesh for the density and further k-points of its own for the field's response): 3.6 min on 16 vCPUs (AMD EPYC).", "pydefect, finite-size charge corrections, 14 runs: 2 to 4 s each on 4 vCPUs (AMD EPYC), summing to 39 s.", "Its runs, timed or not, include those on the perfect crystal, and the semilocal search for the defect's structures."]}}